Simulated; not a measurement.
{"material": "amorphous Al₀.₈Mg₀.₂O₁.₄ on Ge", "family": "amorphous insulators on silicon, germanium and other cubic channels", "design": {"channel": "Ge", "host": "Al", "guest": "Mg", "share": 0.2, "nitrogen": 0}, "what": "band alignment of amorphous Al₀.₈Mg₀.₂O₁.₄ and Ge(001), as the mean of 10 stacks", "method": "A stack is periodic, with two abrupt interfaces on Ge(001), and has no native oxide, interlayer or hydrogen. No fixed charge is added. The insulator has just enough extra anions to take the electrons of the faces' cut bonds. The insulator was melted and quenched between the faces by the learned potential PET-MAD, with every mass set to 25 u, under restraints that keep the channel whole, its back bonds free of anions, the anions apart and the film unpolarised. Then r²SCAN relaxed it for up to about eight steps at one k-point, with the channel's inner planes held, and lined up the two sides by the potentials at their atoms. The insulator's edges are medians over 6 cells of the glass alone, which PET-MAD quenched and r²SCAN relaxed. They are from PBE0 with 1/ε∞ of exact exchange, in one snapshot of PET-MAD's zero-point and 300 K vibrations. The channel's edges are HSE06's at r²SCAN's lattice, with the valence edge raised as spin–orbit coupling raises r²SCAN's. The code is our DFT code, but for the channel's lattice and spin–orbit shift and the glass's ε∞, which are VASP's. VASP is version 6.6.1, in our patched build r9 for the channel, and our patched build r10 for the permittivity. Stacks and cells of the glass are tested by their structures, with limits of our own, and those that fail are left out of the means. A stack fails if no chain of bonds leads through its insulator, if it holds a molecule of N₂, or if it partly crystallised. A cell of the glass fails for either of the last two reasons, and also counts as partly crystallised if neighbouring cations' bond-order vectors q₆ overlap by over 0.5 on average. One with a bond between two anions is also run in r²SCAN on 2×2×2 k-points, and fails unless it has a gap of at least 0.5 eV there. Any that fail several tests are counted under only one. The method's own check against measurements was made without these tests. PET-MAD gives forces in two ways, as the gradient of its energy and by a quicker direct prediction, which needn't agree with it. The glass alone was quenched with the gradient. The stacks, and the glasses in the method's own check against measurements, were quenched with the direct forces. On average, the middles of the stacks' films are 93% as dense as the glass. In 3 of the 10 stacks that count, the potential bends inside the channel as if that had lost electrons to the film. The optical permittivity is from r²SCAN in VASP.", "check_against_measurements": {"summary": "This method failed its check, against internal photoemission from one group on 12 channels and photoemission from seven groups on silicon. Between channels, a change in the insulator's conduction edge over the channel's valence edge was 0.68 eV off (root mean square), where 0.5 was allowed and predicting no change gives 0.70. A change of insulator was 0.69 eV off for electrons, against 0.64, and 0.87 for holes, against 0.92. Without silica, both were about twice as far off as predicting no change. Against internal photoemission, the conduction edges of insulators other than silica lay 0.5 eV too low on silicon, on average, and 0.5 eV too high on germanium. Barriers for holes were 0.7 eV too high on average, and Al₂O₃'s and HfO₂'s on silicon 0.9 to 2.3 eV too high. Nine of the alloy channels weren't compared, SiGe among them. The channel's gap, which the barrier for electrons subtracts, is unchecked, as are the density, the permittivity and the bonds.", "properties": {}}, "caveats": ["The potential feels no long-range field, and it sets where the ions near the interface end up, and so the interface's dipole. Melting eight pairs again in r²SCAN moved their mean barriers by up to 0.7 eV, and the standard errors leave that out.", "A stack has a gap if r²SCAN gives it over 0.3 eV at its one k-point. The others are averaged in, and the mean is unsound if they are the majority.", "By our own rule, a cell is partly crystallised if its cations' strongest Bragg peak is over half a perfect crystal's. Glassy ones have 0.15 to 0.4 of it, and some lie between.", "The hybrid's gaps of these glasses can miss those of real films by about 2 eV either way. Silica's is 9.9 eV against a measured 8.9 (Afanas'ev and Stesmans, 2000)."], "against_photoemission": "This very pair wasn't compared. In the check's Al₂O₃ on Ge, the insulator's conduction edge over the channel's valence edge is 0.58 eV above one group's measured value, and the barrier for holes is 0.48 eV above what follows from that group's gap of the insulator. This design may miss by another amount.", "percent_of_stacks_with_a_gap": 70.0, "channel_gap_ev": 0.618, "values": {"electron_barrier_ev": 2.95, "hole_barrier_ev": 3.346, "insulator_gap_ev": 6.913, "density_g_cm3": 2.905, "optical_permittivity": 2.667}, "standard_errors_of_sampling": {"electron_barrier_ev": 0.136, "hole_barrier_ev": 0.136, "insulator_gap_ev": 0.051, "density_g_cm3": 0.024, "optical_permittivity": 0.012}, "standard_deviation_between_stacks_ev": 0.416, "with_the_glass_edges_from": {"r2scan": {"electron_barrier_ev": 2.128, "hole_barrier_ev": 1.399}, "hse06": {"electron_barrier_ev": 2.348, "hole_barrier_ev": 2.254}, "dielectric_dependent_pbe0_at_rest": {"electron_barrier_ev": 3.069, "hole_barrier_ev": 3.526}}, "tests_of_the_structures": {"stacks": {"calculated": 10, "passed": 10}, "cells_of_the_glass": {"calculated": 6, "passed": 6}}, "definitions": "The barrier for holes is the channel's valence edge less the insulator's, and that for electrons is the insulator's conduction edge less the channel's. By our own rule, the glass's valence edge passes over one filled level for every 20 anions, which in oxides usually puts it 0.2 to 0.7 eV under the highest, and with nitrogen can put it further. Its conduction edge passes over up to as many empty levels that are spread over fewer than ten atoms.", "run_times": ["r²SCAN and HSE06 on the channel's crystal in our DFT code (8 atoms): 44 s on 16 vCPUs (Intel Xeon).", "melt and quench of the insulator on the channel with PET-MAD, 10 runs (260 atoms): 625 to 1,702 s each on 16 vCPUs (AMD EPYC, Intel Xeon).", "r²SCAN relaxation of the stack in our DFT code, 10 runs (260 atoms): 230 to 518 s each on 16 vCPUs (AMD EPYC, Intel Xeon).", "melt, quench and vibrations of the glass with PET-MAD, on its energy's gradient, 6 runs (120 atoms): 5,809 to 6,019 s each on 4 vCPUs (AMD EPYC).", "r²SCAN relaxation of the glass in our DFT code, 6 runs (120 atoms): 62 to 354 s each on 16 vCPUs (AMD EPYC, Intel Xeon).", "levels of the glass in our DFT code, once with HSE06 and twice with dielectric-dependent PBE0, 6 runs (120 atoms): 157 to 385 s each on 16 vCPUs (AMD EPYC, Intel Xeon)."]}